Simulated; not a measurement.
{"formula": "Ca2Cr2O7", "space_group": "P-1", "property": "lattice thermal conductivity", "of": {"temperature_K": 600}, "method": {"name": "the phonons' Boltzmann equation with three-phonon, four-phonon and isotope scattering but none by spins, and wave-like tunnelling between branches, on forces from r²SCAN+U", "program": "The DFT code, phono3py 4.13 and FourPhonon 1.3, with our own scripts for the force constants", "known_error": "Our test against measurement left out runs that failed such a check."}, "notes": ["The crystal is taken as perfectly ordered, and any mixing of its elements on one kind of site, as in a solid solution, would usually lower the conductivity, and greatly if their masses differ widely.", "The forces are those of the ferromagnetic state that was calculated, at 0 K. Heat that the spins carry is left out, and so is their scattering of phonons. That scattering would lower the lattice's part, above all where the spins are disordered. In our test at 300 K, MnF₂, MnO and MnTe, and NiO and Fe₂O₃ with a U, came out at 0.7 to 1.4 times their measured conductivities, but Cr₂O₃ at 3.4 times.", "An element's sites are numbered in the order in which the structure lists them.", "Wavevectors q are in the reciprocal axes of the conventional cell.", "The remaining notes are on the crystal's structure and ground state.", "r²SCAN+U can choose the wrong magnetic order, or give one to a crystal that really has none."], "caution": "Some of these results are doubtful; see the notes after them.", "structure": {"cell": {"a": 6.655, "b": 6.903, "c": 6.964, "alpha": 86, "beta": 62.92, "gamma": 83.82}, "sites": [["Ca", "2i", 0.2273, 0.4222, 0.2371], ["Ca", "2i", 0.2418, 0.8399, 0.8256], ["Cr", "2i", 0.2239, 0.934, 0.349], ["Cr", "2i", 0.3055, 0.3375, 0.7309], ["O", "2i", 0.0277, 0.8946, 0.6309], ["O", "2i", 0.1429, 0.1792, 0.9186], ["O", "2i", 0.1575, 0.4502, 0.6074], ["O", "2i", 0.2374, 0.7748, 0.1827], ["O", "2i", 0.3712, 0.5066, 0.8578], ["O", "2i", 0.3919, 0.1198, 0.2517], ["O", "2i", 0.4476, 0.7911, 0.4348]], "relaxed_in": "r²SCAN+U (U = 1 eV on Cr)", "starting_structure": "a guess, made by putting other elements into another crystal's structure, and relaxing or resizing it with learned potentials"}, "values": {"conductivity_W_per_m_K": null}, "ground_state": {"method": "r²SCAN+U", "program": "dft", "energy_above_hull_meV_per_atom": 55, "magnetic_order": "ferromagnetic", "kind_of_order_is_decided_in_this_method": false}, "notes_on_the_results": {"notes": ["The conductivity isn't settled, since the fitted force constants miss the cubic forces by 27.3%, where the limit is 25%. That is a failure of the fit, which in a magnet or a metal can come of the electrons changing their state as the atoms move.", "The solution itself came to 1.49 W/(m K), as a mean over directions. That and the figures below may be far off, and count as no values. The force constants were fitted to the forces in 128 randomly displaced supercells, without the long-range forces of Born charges, for which the crystal's gap in r²SCAN+U is too narrow.", "By direction, the solution came to 1.67 W/(m K) along a, 1.45 along b and 1.27 along c, and its principal values are 1.24, 1.35 and 1.88. The lowest lies 21° from c.", "The heat capacity is 2.95 MJ/(m³ K). In displacements as large as classical thermal motion's, the cubic forces are 25% of the harmonic ones. The strongest bonds set that figure, which says little of a loosely held atom. Over all the modes, most of which carry little heat, the phonons' widths are on average 6.5% of their frequencies. Four-phonon collisions make 19% of the scattering of those that carry the heat.", "Half of the heat is carried by phonons below 62 cm⁻¹, and nine tenths below 197, in a spectrum that reaches 956 and whose widest gap runs from 557 to 669. Half is carried by free paths of over 4.6 nm, in modes that hold 0.75% of the heat capacity. Half is carried by phonons that are faster than 3.0 km/s, and half by those that live longer than 1.4 ps. These medians follow whichever modes still carry the heat, so more scattering can raise them.", "By frequency, in steps of 50 cm⁻¹ from zero, the shares of the heat are 36, 36, 12, 6, 4 and 2%, with 4% above 300. By branch, counted from the lowest at each wavevector, the first 6 carry 25, 24, 15, 7, 3 and 3%, and the other 60 together 23%.", "These are the 8 modes with the largest shares of the heat on this mesh of 343 wavevectors, each with its number of equivalent wavevectors, its frequency, speed and lifetime, and their joint share: branch 1 at q = (1/7, 0, 1/7), ×2, 23 cm⁻¹, 3.4 km/s, 11 ps, 2.5%; branch 2 at q = (0, 1/7, 0), ×2, 24 cm⁻¹, 3.5 km/s, 11 ps, 2.2%; branch 1 at q = (0, 1/7, 0), ×2, 17 cm⁻¹, 2.8 km/s, 16 ps, 2.1%; branch 2 at q = (0, 0, 1/7), ×2, 29 cm⁻¹, 3.8 km/s, 7.4 ps, 1.9%; branch 2 at q = (1/7, 0, 0), ×2, 28 cm⁻¹, 3.4 km/s, 8.5 ps, 1.9%; branch 2 at q = (1/7, 0, 1/7), ×2, 33 cm⁻¹, 4.0 km/s, 6.1 ps, 1.8%; branch 3 at q = (0, 1/7, 0), ×2, 48 cm⁻¹, 6.6 km/s, 2.2 ps, 1.7%; branch 3 at q = (1/7, 0, 1/7), ×2, 54 cm⁻¹, 6.2 km/s, 2.1 ps, 1.6%. The modes nearest Γ also stand for the longer waves that the mesh misses, so their shares, and those of the lowest frequencies, depend on the mesh. The four-phonon rates are sampled at random, so the lifetime and share of a mode that is scattered mostly that way can be far off.", "It would be 15% higher without four-phonon scattering, the same with one isotope of each element, and the same by relaxation times, which treat every collision as resisting the flow. Tunnelling between modes gives 43% of it, or 0.63 W/(m K), which is left out of the shares of the heat above. Our own correction for the longest sound waves, which phono3py's mesh samples poorly, gives 8% of the conductivity. In grains of 100 nm, whose walls scatter every phonon, it is 1.41 W/(m K), or 95% as much. That includes 0.64 W/(m K) of tunnelling, which was calculated again with the walls' scattering added to the modes' widths. Of the heat in those grains, tunnelling aside, half is carried below 66 cm⁻¹ and nine tenths below 205, and the lowest three branches carry 61%. With tunnelling, the conductivity within such a grain is 1.58 W/(m K) along a, 1.37 along b and 1.20 along c. Tunnelling isn't calculated again for the mean values without four-phonon scattering and with one isotope of each element, but is held at 0.63 W/(m K).", "By the fitted force constants, the lowest optical mode at Γ is 50 cm⁻¹, with 52% of its kinetic energy on Ca (32% on Ca1 and 20% on Ca2), 35% on O (12% on O2) and 13% on Cr; and the lowest mode of the waves that double the cell, at q = (1/2, 0, 0), is 40 cm⁻¹, with 47% of its kinetic energy on Ca (36% on Ca1 and 11% on Ca2), 35% on O and 18% on Cr (10% on Cr1). Under 40 cm⁻¹ the fit can be off by tens of cm⁻¹, and can hide a weak instability. A mode can be low because its atoms are heavy, so these shares needn't show which atom is held most loosely.", "At 600 K its phonons are strongly damped. Heat then also shifts their frequencies, which is left out, and can change the value by a third or more.", "A separate calculation of its harmonic spectrum, by frozen waves, found no imaginary mode at its own wavevectors.", "The remaining notes are on the crystal's structure and ground state.", "The magnetic order is undecided, since the lowest states are too close to rank with confidence.", "The gap depends on the order: in r²SCAN+U and on the same k-points, another state, with opposed spins and no net moment, has a gap that is 0.12 eV wider.", "In our tests on oxides of tetravalent or pentavalent Cr, so narrow a gap in r²SCAN with a U was typically a quarter of HSE06's. So it may be several times too narrow, though the only one that we could set against measurement was too wide."]}, "run_times": {"this_property": ["Drawing of randomly displaced supercells: 3 s on 4 vCPUs (AMD EPYC).", "r²SCAN+U single point, 146 runs (spin-polarised): from 71 s (66 atoms, 24 k-points) to 46 min (110 atoms, 48 k-points) on 16 vCPUs, summing to 17 h.", "phono3py and FourPhonon, phonon Boltzmann transport with three-phonon scattering and randomly sampled four-phonon processes, after a fit of force constants to given forces (22 atoms, 343 three-phonon q-points): 19 min on 16 vCPUs (AMD EPYC).", "Together these used 282 vCPU-hours."]}}